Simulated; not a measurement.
{"formula": "YScOSe2", "space_group": "P4/nmm", "property": "phonon spectrum", "method": {"name": "harmonic phonons by finite displacements in r²SCAN", "program": "The DFT code for the forces and phonopy 4.13 for the interpolation, with our own scripts for the force constants and sums", "known_error": "In our tests of r²SCAN on insulators without moments, the highest optical frequency at Γ, without any longitudinal shift, was typically 1.3% from the measured one (91 crystals) and the entropy at 298 K 1.2% (62), with nine in ten within about 6 and 4%, but one soft polar mode was 30% too low."}, "notes": ["The force constants are from frozen waves at 6 distinct wavevectors, on a superlattice that is at least 7 Å across. The softest waves were calculated again with more k-points.", "On a superlattice under 10 Å across the displacements may be off by 5% or more, since it has few of the long waves on which they rest.", "The sums over the modes are given whether or not the crystal survives to each temperature, and leave out anharmonicity and thermal expansion.", "An instability between the calculated wavevectors could be missed, as could a weak one to a uniform strain.", "The Debye temperature is that of a Debye spectrum with the same mean frequency, and can lie far from the usual one, which rests on the sound waves.", "The dispersion's lines are in the reciprocal axes of the conventional cell, and run from Γ up to the wave that doubles the primitive cell. A point with * is interpolated, which is least sure for the lowest branches, and can make a real mode imaginary. On a superlattice under 10 Å across, a low mode with * can be off by half or more, as one was in our test of HfVGe. Without the LO–TO splitting, its longitudinal modes may be too low at ζ = 0, and any interpolated point is less sure."], "caution": "Some of these results are doubtful; see the notes after them.", "values": {"has_imaginary_modes": false, "highest_frequency_cm-1": 605, "optical_frequencies_at_gamma_cm-1": [31, 31, 69, 69, 73, 73, 86, 86, 90, 118, 127, 161, 161, 165, 180, 180, 189, 189, 246, 281, 325, 362, 375, 375, 513, 531, 531], "frequencies_at_zone_boundary_cm-1": {"Z": [21, 21, 22, 22, 54, 62, 71, 71, 71, 71, 86, 86, 127, 138, 156, 161, 161, 179, 179, 189, 189, 246, 316, 317, 362, 375, 375, 530, 531, 531], "X": [64, 64, 94, 94, 106, 106, 121, 121, 130, 130, 135, 135, 136, 136, 146, 146, 188, 188, 236, 236, 256, 256, 301, 301, 392, 392, 461, 461, 532, 532], "R": [64, 64, 93, 93, 107, 107, 121, 121, 131, 131, 135, 135, 136, 136, 146, 146, 188, 188, 236, 236, 257, 257, 300, 300, 392, 392, 461, 461, 532, 532], "M": [89, 89, 104, 104, 110, 110, 119, 119, 131, 131, 132, 132, 151, 151, 164, 164, 187, 187, 202, 202, 264, 264, 281, 281, 335, 335, 352, 352, 605, 605], "A": [89, 89, 107, 107, 107, 107, 120, 120, 131, 131, 132, 132, 151, 151, 165, 165, 187, 187, 202, 202, 264, 264, 281, 281, 335, 335, 352, 352, 605, 605]}, "dispersion_cm-1": {"(ζ, 0, 0)": {"ζ = 0": [0, 0, 0, 31, 31, 69, 69, 73, 73, 86, 86, 90, 118, 127, 161, 161, 165, 180, 180, 189, 189, 246, 281, 325, 362, 375, 375, 513, 531, 531], "ζ = 1/4*": [41, 58, 68, 76, 81, 91, 97, 99, 101, 105, 117, 128, 143, 150, 155, 163, 170, 177, 213, 217, 221, 233, 287, 312, 356, 402, 448, 470, 513, 543], "ζ = 1/2": [64, 64, 94, 94, 106, 106, 121, 121, 130, 130, 135, 135, 136, 136, 146, 146, 188, 188, 236, 236, 256, 256, 301, 301, 392, 392, 461, 461, 532, 532]}, "(ζ, ζ, 0)": {"ζ = 0": [0, 0, 0, 31, 31, 69, 69, 73, 73, 86, 86, 90, 118, 127, 161, 161, 165, 180, 180, 189, 189, 246, 281, 325, 362, 375, 375, 513, 531, 531], "ζ = 1/4*": [52, 76, 87, 91, 93, 100, 102, 105, 107, 120, 133, 137, 158, 162, 168, 183, 184, 189, 206, 208, 224, 231, 285, 303, 337, 392, 436, 454, 512, 578], "ζ = 1/2": [89, 89, 104, 104, 110, 110, 119, 119, 131, 131, 132, 132, 151, 151, 164, 164, 187, 187, 202, 202, 264, 264, 281, 281, 335, 335, 352, 352, 605, 605]}, "(0, 0, ζ)": {"ζ = 0": [0, 0, 0, 31, 31, 69, 69, 73, 73, 86, 86, 90, 118, 127, 161, 161, 165, 180, 180, 189, 189, 246, 281, 325, 362, 375, 375, 513, 531, 531], "ζ = 1/4*": [11, 11, 29, 29, 31, 70, 70, 72, 72, 80, 86, 86, 127, 128, 161, 161, 161, 179, 179, 189, 189, 246, 296, 324, 362, 375, 375, 522, 531, 531], "ζ = 1/2": [21, 21, 22, 22, 54, 62, 71, 71, 71, 71, 86, 86, 127, 138, 156, 161, 161, 179, 179, 189, 189, 246, 316, 317, 362, 375, 375, 530, 531, 531]}}, "density_of_states": {"bin_width_cm-1": 40, "percent_of_modes": [1, 8, 22, 17, 14, 9, 3, 7, 3, 4, 3, 2, 2, 3, 2, 0]}, "mean_frequency_cm-1": 213, "mean_frequency_by_element_cm-1": {"Y": 176, "Sc": 194, "O": 437, "Se": 129}, "debye_temperature_of_the_mean_frequency_K": 409, "widest_gap_cm-1": 17, "branch_groups": [{"branches": 22, "range_cm-1": [0, 264], "kinetic_energy_percent": {"Se": 52, "Y": 26, "Sc": 21}}, {"branches": 2, "range_cm-1": [281, 325], "kinetic_energy_percent": {"Sc": 65, "Se": 29}}, {"branches": 6, "range_cm-1": [331, 605], "kinetic_energy_percent": {"O": 95}}], "zero_point_energy_meV_per_atom": 39.6, "vibrational_free_energy_meV_per_atom": {"50 K": 39, "100 K": 36, "200 K": 19, "298 K": -8, "600 K": -133, "1000 K": -355}, "vibrational_entropy_J_per_K_mol_atoms": {"50 K": 3.1, "100 K": 10.2, "200 K": 22.1, "298 K": 30.6, "600 K": 47.0, "1000 K": 59.5}, "isochoric_heat_capacity_J_per_K_mol_atoms": {"50 K": 6.6, "100 K": 13.9, "200 K": 20.1, "298 K": 22.3, "600 K": 24.2, "1000 K": 24.7}, "isochoric_specific_heat_at_298_K_J_per_g_K": 0.363, "mean_on_site_force_constant_N_per_m": {"Y": 199, "Sc": 114, "O": 191, "Se": 92}, "rms_displacement_along_one_axis_at_298_K_Å": {"Y": 0.089, "Sc": 0.095, "O": 0.09, "Se": 0.101}, "rms_displacement_along_one_axis_at_0_K_Å": {"Y": 0.038, "Sc": 0.048, "O": 0.054, "Se": 0.045}, "rms_displacement_by_axis_at_298_K_Å": {"Y": {"c": 0.111, "perpendicular to c": 0.076}, "Sc": {"c": 0.101, "perpendicular to c": 0.092}, "O": {"c": 0.117, "perpendicular to c": 0.073}, "Se": {"c": 0.103, "perpendicular to c": 0.1}}}, "structure": {"origin_choice": 2, "cell": {"a": 3.865, "c": 13.837}, "sites": [["Y", "2c", 0.25, 0.25, 0.0808], ["Sc", "2c", 0.25, 0.25, 0.6204], ["O", "2a", 0.75, 0.25, 0], ["Se", "2c", 0.25, 0.25, 0.4105], ["Se", "2c", 0.25, 0.25, 0.7984]], "relaxed_in": "r²SCAN", "starting_structure": "a calculated one from the Alexandria database"}, "ground_state": {"method": "r²SCAN", "program": "dft", "energy_above_hull_meV_per_atom": 88, "magnetic_order": "none"}, "notes_on_the_results": {"notes": ["With so small a gap the electrons are smeared by 0.15 eV, as a metal's are, which can put some of them across it.", "The band gap in r²SCAN is too small for Born charges, so the LO–TO splitting is left out near Γ, and the top of each band of modes may be too low. So may the highest frequency, and any gap between the bands may be too wide or not be real.", "The zone's boundary is listed only where a wave doubles the cell. The softest mode there has 56% of its kinetic energy on Y and 34% on Se, and moves the atoms mostly perpendicular to c.", "The remaining notes are on the crystal's structure and ground state.", "In r²SCAN, a gap as narrow as this crystal's is often half the real one, or less."]}, "run_times": {"this_property": ["r²SCAN single point (10 atoms, 288 k-points): 18 s on 4 vCPUs (AMD EPYC).", "r²SCAN single point, 39 runs: from 10 s (10 atoms, 1,024 k-points) to 2.8 min (20 atoms, 512 k-points) on 16 vCPUs, summing to 31 min.", "phonopy, phonon spectrum and thermal properties from given force constants (10 atoms): 1 s on 4 vCPUs (AMD EPYC).", "phonopy, phonon density of states from given force constants (10 atoms): 1 s on 4 vCPUs (AMD EPYC).", "phonopy, phonon dispersion from given force constants (10 atoms): 1 s on 4 vCPUs (AMD EPYC).", "Together these used 8.3 vCPU-hours."]}}